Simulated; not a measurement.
{"material": "amorphous SiO₂/largely crystalline HfO₂ with an oxide layer of 50% Ba and 50% W", "family": "dipole layers between amorphous silica and largely crystalline hafnia", "design": {"dopant": "Ba", "codopant": "W", "share": 50}, "added_cations_1e14_per_cm2": {"Ba": 3.63, "W": 3.63}, "method": "Learned potentials made this structure. NEP89 quenched the two films, and PET-MAD relaxed them, and then, with every mass set to 25 u, melted the middle of the stack at 5000 K, held it at 3200 K for 4.5 ps, cooled it to 1400 K in 9 ps and then to 100 K, and relaxed it. r²SCAN at 500 eV (PAW, Γ point, dipole correction) then relaxed it for up to 12 steps, towards 0.12 eV/Å. Atoms tagged 0 stayed where the potentials put them, and those tagged 2 moved as one body. The undoped stacks' and crystalline oxides' values were calculated beforehand in the DFT code, with the same PAW files. A threshold shift is the vacuum step of a blank, which is the same stack with a layer of HfO₂, less this stack's.", "check_against_measurements": "This method missed its check: for six elements, differences between mean shifts were 0.32 V off, where 0.25 was allowed and predicting no change gives 0.44. That supports a large change's direction, and not its size. The other quantities are unchecked. No measured shift was compared for Ba. No measured shift was compared for W.", "limits": "There is no silicon channel, gate metal or fixed charge, and the layer was put at the interface by hand. The potentials have no explicit long-range electrostatics. PET-MAD's energies favour large dipoles more than r²SCAN's do, so it probably exaggerates differences between layers. The slab's free faces can set its gap. The melt's height is fixed by an assumed volume for each oxide, which the added thickness mostly repeats.", "note": "This is one small glass. Its step scatters from glass to glass by 0.6 to 1.2 V, depending on the layer, so only the mean of many is a prediction. A state's shares are as the DFT code divides it among the atoms, and another division would give other shares.", "zero_of_the_shifts": "The blank only adds HfO₂ to HfO₂, which should shift nothing, yet its vacuum step lies 0.26 ± 0.05 V from that of the stack with no layer, for an unknown cause. So the zero of these shifts is unsure by about that much, and those from the blank were mostly more negative than the measured ones.", "threshold_shift_of_all_cells_V": {"mean": -0.804, "standard_error": 0.086, "cells": 128, "mean_from_the_stack_with_no_layer": -0.54}, "r2SCAN": {"vacuum_step_hafnia_less_silica_eV": -0.634, "slab_gap_eV": 3.093, "highest_filled_state_shares": {"O": 0.94, "Si": 0.03, "Hf": 0.0, "Ba": 0.03, "W": 0.0}, "lowest_empty_state_shares": {"O": 0.39, "Si": 0.02, "Hf": 0.0, "Ba": 0.01, "W": 0.57}, "threshold_shift_V": -0.984, "largest_force_left_eV_per_angstrom": 0.245, "dopants": {"Ba": {"effective_coordination_number": 5.63, "oxygen_bond_angstrom": 2.728, "share_of_its_oxygens_on_Si": 0.35, "share_of_its_oxygens_on_Hf": 0.2}, "W": {"effective_coordination_number": 4.13, "oxygen_bond_angstrom": 1.808, "share_of_its_oxygens_on_Si": 0.18, "share_of_its_oxygens_on_Hf": 0.29}}, "Si_O_Si_bridges": 45, "oxygens_on_one_Si": 6, "O_O_bonds": 0}, "structure_from_the_learned_potentials": {"cell_angstrom": [10.5, 10.5, 30.0], "elements": "O O O O Si O Si O O O O O Si O O Si Si Si O Si Si O O O Si O Si O O Si O O O Si O O O O O Si Si O O Si O O O O O Si Si O O O O O O Si Si O Si O O O Si Si O O Si O O Si O O Hf Hf O O O O O O O O O Hf Hf O Hf O Hf Hf Hf Hf O O Hf O Hf O O O O O O O O Hf Hf O Hf Hf Hf O O O Hf O O O O O O Hf O Hf O O O O O O Hf Hf O O O Hf O O O O Hf Hf O Ba W O Ba Ba O O W O O O O O O O O Ba W O W O O O", "tags": "101100001101111010111001000011101101111100010001011101000000111001010010112112121122211212111222212212111212222211222221211211111212212111122212111111111111111111111111", "positions_angstrom": [[2.822, 5.734, 10.496], [8.443, 6.073, 7.695], [6.084, 3.567, 11.413], [4.703, 9.851, 11.677], [9.724, 2.888, 8.176], [2.887, 0.908, 7.881], [4.263, 3.494, 6.848], [10.034, 6.24, 5.685], [0.913, 9.022, 9.91], [0.878, 4.299, 11.159], [4.219, 4.968, 6.182], [9.248, 6.466, 10.332], [3.504, 1.807, 9.087], [5.302, 5.869, 10.013], [1.915, 6.062, 13.039], [7.697, 0.242, 5.706], [1.697, 2.881, 11.387], [8.454, 5.959, 6.062], [6.501, 1.01, 11.763], [3.081, 6.797, 14.004], [6.458, 4.981, 10.707], [3.634, 6.554, 8.043], [2.22, 6.694, 5.879], [9.844, 10.454, 11.393], [1.938, 1.7, 6.794], [7.77, 4.581, 5.472], [6.352, 8.117, 5.966], [4.83, 7.526, 5.821], [7.548, 4.6, 9.581], [5.68, 0.17, 10.664], [8.579, 2.411, 11.966], [3.028, 2.708, 6.092], [8.913, 8.857, 8.899], [8.861, 5.45, 9.127], [8.655, 2.882, 6.989], [9.52, 1.915, 9.544], [3.672, 8.091, 10.188], [9.287, 5.935, 13.549], [2.366, 2.045, 10.202], [9.697, 1.565, 11.136], [7.491, 9.409, 8.349], [9.236, 10.458, 5.262], [0.541, 7.594, 7.78], [0.518, 9.308, 11.443], [6.641, 9.567, 5.234], [3.904, 3.24, 8.441], [10.012, 4.357, 8.811], [6.653, 9.816, 9.697], [6.643, 8.289, 7.548], [3.887, 6.573, 9.638], [6.954, 2.478, 12.287], [2.05, 9.51, 12.013], [7.672, 0.173, 7.34], [10.363, 8.054, 12.206], [0.144, 10.117, 7.547], [0.609, 8.67, 5.379], [5.844, 3.1, 6.678], [0.024, 8.908, 8.628], [0.727, 7.261, 6.179], [7.322, 1.73, 5.154], [2.151, 5.106, 11.799], [2.849, 3.635, 12.298], [0.552, 1.954, 12.005], [1.306, 0.767, 5.622], [0.179, 10.134, 5.917], [3.487, 8.777, 11.654], [0.671, 2.4, 7.595], [7.818, 8.244, 12.837], [3.73, 6.478, 6.446], [7.495, 7.1, 5.42], [4.792, 1.105, 9.711], [7.357, 3.101, 6.06], [7.9, 3.732, 19.185], [2.411, 1.942, 20.91], [7.496, 7.196, 24.418], [1.268, 3.685, 20.717], [4.144, 5.747, 14.513], [8.644, 1.946, 24.846], [7.637, 1.915, 20.905], [8.97, 3.697, 23.033], [10.37, 1.991, 21.165], [10.204, 7.204, 19.268], [3.394, 5.442, 24.844], [0.996, 3.693, 22.84], [0.957, 8.945, 24.799], [1.296, 0.214, 20.7], [9.092, 2.021, 19.474], [8.645, 8.944, 24.846], [6.495, 3.691, 20.691], [6.245, 3.698, 22.833], [3.831, 8.914, 19.417], [3.848, 2.002, 19.435], [1.228, 7.211, 20.701], [7.496, 3.696, 24.42], [3.4, 8.949, 24.842], [6.204, 8.947, 24.787], [4.836, 8.948, 23.313], [10.363, 0.248, 19.288], [10.088, 8.946, 23.324], [3.399, 1.946, 24.842], [7.434, 7.512, 15.747], [3.715, 3.696, 23.025], [5.089, 0.211, 19.287], [9.068, 5.403, 16.922], [2.644, 3.784, 19.175], [3.72, 7.196, 23.033], [5.112, 3.75, 19.234], [4.835, 1.948, 23.312], [7.499, 0.195, 24.419], [0.955, 1.947, 24.801], [10.087, 1.947, 23.325], [2.249, 3.694, 24.423], [6.48, 0.194, 20.665], [7.878, 0.252, 18.989], [8.968, 7.199, 23.028], [6.199, 5.447, 24.79], [2.249, 7.196, 24.424], [6.246, 7.194, 22.831], [0.998, 7.199, 22.839], [5.103, 5.453, 21.196], [3.719, 0.199, 23.026], [2.592, 7.123, 19.158], [2.386, 8.951, 20.894], [2.254, 0.196, 24.424], [10.382, 8.965, 21.164], [6.424, 7.178, 20.701], [9.114, 9.158, 17.332], [10.396, 3.715, 19.208], [5.13, 1.972, 21.15], [0.952, 5.45, 24.791], [5.074, 7.151, 19.217], [8.642, 5.449, 24.842], [4.833, 5.446, 23.315], [3.776, 5.451, 19.624], [6.203, 1.949, 24.786], [5.12, 8.912, 21.151], [10.361, 5.423, 21.164], [9.162, 5.352, 19.518], [7.633, 8.852, 20.674], [8.972, 0.196, 23.033], [0.998, 0.195, 22.844], [6.247, 0.195, 22.833], [9.22, 9.052, 19.434], [10.083, 5.449, 23.318], [9.021, 0.333, 15.158], [9.133, 3.217, 14.894], [8.743, 6.908, 12.201], [2.603, 0.191, 19.042], [5.71, 9.075, 14.45], [0.059, 8.441, 15.158], [7.183, 5.896, 11.827], [2.362, 7.766, 15.016], [3.128, 0.201, 16.682], [3.675, 1.859, 17.318], [8.904, 1.946, 17.288], [7.642, 6.889, 18.716], [3.873, 7.758, 12.844], [6.835, 2.767, 13.85], [7.652, 5.528, 20.902], [3.898, 9.177, 17.306], [6.625, 0.147, 16.433], [4.651, 3.471, 15.209], [8.329, 0.261, 16.796], [3.849, 0.379, 15.073], [7.504, 6.259, 16.979], [6.265, 5.07, 16.67], [2.374, 5.463, 21.072], [1.408, 0.03, 16.371]]}, "structure_after_r2SCAN": {"cell_angstrom": [10.5, 10.5, 30.0], "elements": "O O O O Si O Si O O O O O Si O O Si Si Si O Si Si O O O Si O Si O O Si O O O Si O O O O O Si Si O O Si O O O O O Si Si O O O O O O Si Si O Si O O O Si Si O O Si O O Si O O Hf Hf O O O O O O O O O Hf Hf O Hf O Hf Hf Hf Hf O O Hf O Hf O O O O O O O O Hf Hf O Hf Hf Hf O O O Hf O O O O O O Hf O Hf O O O O O O Hf Hf O O O Hf O O O O Hf Hf O Ba W O Ba Ba O O W O O O O O O O O Ba W O W O O O", "tags": "101100001101111010111001000011101101111100010001011101000000111001010010112112121122211212111222212212111212222211222221211211111212212111122212111111111111111111111111", "positions_angstrom": [[2.822, 5.852, 10.535], [8.443, 6.073, 7.695], [6.043, 3.558, 11.335], [4.698, 9.903, 11.677], [9.724, 2.888, 8.176], [2.887, 0.908, 7.881], [4.263, 3.494, 6.848], [10.034, 6.24, 5.685], [0.925, 9.028, 9.895], [0.894, 4.365, 11.145], [4.219, 4.968, 6.182], [9.228, 6.488, 10.301], [3.506, 1.809, 9.087], [5.302, 5.892, 9.991], [1.889, 6.097, 13.082], [7.697, 0.242, 5.706], [1.71, 2.943, 11.378], [8.454, 5.959, 6.062], [6.558, 1.025, 11.688], [3.066, 6.927, 13.961], [6.447, 4.978, 10.67], [3.634, 6.554, 8.043], [2.22, 6.694, 5.879], [9.882, 10.506, 11.37], [1.938, 1.7, 6.794], [7.77, 4.581, 5.472], [6.352, 8.117, 5.966], [4.83, 7.526, 5.821], [7.535, 4.597, 9.541], [5.692, 0.174, 10.646], [8.587, 2.502, 11.86], [3.028, 2.708, 6.092], [8.914, 8.862, 8.899], [8.856, 5.446, 9.12], [8.655, 2.882, 6.989], [9.531, 1.906, 9.515], [3.723, 8.174, 10.101], [9.181, 6.161, 13.585], [2.382, 2.082, 10.209], [9.717, 1.608, 11.114], [7.491, 9.409, 8.349], [9.236, 10.458, 5.262], [0.541, 7.594, 7.78], [0.531, 9.34, 11.421], [6.641, 9.567, 5.234], [3.904, 3.24, 8.441], [10.012, 4.357, 8.811], [6.64, 9.796, 9.682], [6.643, 8.289, 7.548], [3.902, 6.624, 9.632], [6.969, 2.499, 12.2], [2.068, 9.531, 11.968], [7.672, 0.173, 7.34], [10.33, 8.103, 12.162], [0.144, 10.117, 7.547], [0.609, 8.67, 5.379], [5.844, 3.1, 6.678], [0.024, 8.908, 8.628], [0.727, 7.261, 6.179], [7.322, 1.73, 5.154], [2.15, 5.179, 11.811], [2.86, 3.709, 12.288], [0.559, 2.023, 11.988], [1.306, 0.767, 5.622], [0.179, 10.134, 5.917], [3.505, 8.811, 11.588], [0.671, 2.4, 7.595], [7.678, 8.348, 12.561], [3.73, 6.478, 6.446], [7.495, 7.1, 5.42], [4.795, 1.097, 9.684], [7.357, 3.101, 6.06], [8.022, 4.176, 18.809], [2.55, 2.376, 20.542], [7.661, 7.642, 24.057], [1.395, 4.131, 20.365], [4.101, 5.947, 14.63], [8.808, 2.393, 24.484], [7.769, 2.363, 20.547], [9.135, 4.144, 22.672], [10.515, 2.426, 20.802], [10.256, 7.657, 18.94], [3.558, 5.889, 24.482], [1.161, 4.14, 22.479], [1.122, 9.392, 24.437], [1.414, 0.661, 20.346], [9.209, 2.463, 19.114], [8.81, 9.391, 24.485], [6.629, 4.131, 20.325], [6.409, 4.145, 22.472], [3.952, 9.34, 19.092], [3.97, 2.469, 19.087], [1.34, 7.656, 20.345], [7.661, 4.142, 24.058], [3.564, 9.396, 24.481], [6.368, 9.394, 24.426], [5.0, 9.395, 22.951], [10.49, 0.703, 18.914], [10.252, 9.393, 22.962], [3.563, 2.393, 24.481], [7.475, 7.827, 15.454], [3.88, 4.142, 22.664], [5.189, 0.663, 18.925], [9.47, 5.981, 16.563], [2.752, 4.24, 18.83], [3.884, 7.643, 22.672], [5.232, 4.184, 18.854], [5.0, 2.394, 22.951], [7.664, 0.641, 24.058], [1.119, 2.394, 24.439], [10.252, 2.394, 22.964], [2.414, 4.141, 24.062], [6.59, 0.631, 20.3], [7.986, 0.683, 18.678], [9.133, 7.646, 22.666], [6.363, 5.893, 24.429], [2.414, 7.642, 24.062], [6.41, 7.641, 22.47], [1.162, 7.645, 22.478], [5.242, 5.881, 20.817], [3.883, 0.645, 22.665], [2.668, 7.569, 18.796], [2.521, 9.395, 20.555], [2.418, 0.642, 24.063], [10.528, 9.429, 20.812], [6.545, 7.573, 20.34], [9.078, 9.494, 17.055], [10.515, 4.15, 18.867], [5.275, 2.42, 20.781], [1.116, 5.897, 24.43], [5.162, 7.604, 18.87], [8.806, 5.895, 24.481], [4.997, 5.892, 22.953], [3.877, 5.904, 19.265], [6.368, 2.395, 24.425], [5.263, 9.362, 20.786], [10.521, 5.868, 20.804], [9.285, 5.787, 19.185], [7.744, 9.228, 20.271], [9.136, 0.642, 22.672], [1.162, 0.642, 22.482], [6.411, 0.642, 22.472], [9.344, 9.526, 19.116], [10.248, 5.896, 22.957], [9.088, 0.596, 14.868], [9.127, 3.617, 14.666], [8.671, 7.003, 12.13], [2.699, 0.597, 18.666], [5.412, 9.214, 14.564], [0.066, 8.619, 15.055], [7.192, 5.848, 11.808], [2.413, 8.065, 14.829], [3.065, 0.6, 16.474], [3.626, 2.303, 17.014], [8.956, 2.308, 16.949], [7.598, 6.988, 18.301], [3.882, 7.717, 12.704], [6.865, 2.816, 13.742], [7.809, 5.951, 20.603], [3.958, 9.573, 16.963], [6.651, 0.541, 16.122], [4.764, 3.597, 15.002], [8.359, 0.62, 16.476], [3.773, 0.791, 14.852], [7.756, 6.475, 16.54], [6.88, 5.05, 15.975], [2.517, 5.921, 20.724], [1.365, 0.34, 16.146]]}, "run_times": ["melt and quench of 2 cells with the learned potential PET-MAD, 64 runs (168 atoms): 2,217 to 6,016 s each on 4 vCPUs (AMD EPYC, Intel Xeon).", "r²SCAN relaxation, 128 runs (168 atoms): 144 to 1,282 s each on 16 vCPUs (AMD EPYC, Intel Xeon).", "HSE06 single point, 4 runs (168 atoms): 447 to 1,241 s each on 16 vCPUs (AMD EPYC, Intel Xeon)."]}